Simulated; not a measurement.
{"formula": "Sr2PdHfO6", "space_group": "P2_1/c", "property": "dielectric response", "method": {"name": "r²SCAN perturbation theory, at 0 K", "program": "dft"}, "notes": ["The indices and the reflectance, at normal incidence, hold well below the gap and above the vibrations, and the polarisability is by Clausius and Mossotti's relation. A single permittivity is a mean over directions, and the single index and the reflectance follow from the mean electronic permittivity. The principal indices are listed lowest first, and the birefringence is their spread.", "Tensors have x along a and y in the plane of a and b, and a Born tensor is that of the atom at its site's listed position, with a row for each direction of the field. An element's sites are numbered in the structure's order.", "The listed frequencies are harmonic, at Γ and transverse, with each degenerate set given once. Stability away from Γ wasn't calculated.", "The values leave out spin–orbit coupling.", "The remaining notes are on the crystal's structure and ground state.", "In our tests on compounds of Rh, Ir, Pd, Pt or Au with oxygen or a halogen, the gap in r²SCAN was typically 30 to 50% narrower than HSE06's, which may itself be too wide."], "caution": "Some of these results are doubtful; see the notes after them.", "values": {"static_permittivity": 21.0, "electronic_permittivity": 6.05, "ionic_permittivity": 14.9, "refractive_index": 2.46, "principal_refractive_indices": [2.458, 2.458, 2.461], "birefringence": 0.003, "reflectance_below_the_gap": 0.178, "electronic_polarisability_Å3_per_formula_unit": 19.2, "static_permittivity_tensor": [[20.1, 0, 0.1], [0, 22.0, 0], [0.1, 0, 20.9]], "electronic_permittivity_tensor": [[6.05, 0, -0.01], [0, 6.04, 0], [-0.01, 0, 6.05]], "born_charges_e": [{"site": "Sr", "mean": 2.52, "tensor": [[2.56, 0.13, -0.05], [0.15, 2.51, -0.01], [0.04, -0.04, 2.5]]}, {"site": "Pd", "mean": 3.66, "tensor": [[3.69, 0.16, -0.28], [-0.13, 3.62, 0], [0.24, 0.02, 3.66]]}, {"site": "Hf", "mean": 7.1, "tensor": [[7.15, 0.52, 0.89], [-0.51, 7.05, -0.01], [-0.8, -0.1, 7.09]]}, {"site": "O1", "mean": -2.62, "tensor": [[-3.17, 1.6, -0.07], [1.77, -3.19, -0.01], [0.07, -0.07, -1.5]]}, {"site": "O2", "mean": -2.64, "tensor": [[-3.21, -1.72, -0.07], [-1.63, -3.2, -0.08], [0.11, 0, -1.51]]}, {"site": "O3", "mean": -2.64, "tensor": [[-1.6, -0.02, -0.12], [0.05, -1.45, -0.01], [0.07, 0.02, -4.86]]}], "infrared_active_frequencies_cm-1": [91, 92, 105, 131, 134, 142, 151, 152, 152, 215, 215, 220, 222, 222, 236, 273, 278, 293, 295, 322, 340, 350, 352, 366, 371, 378, 407, 569, 570, 574, 576, 580, 581], "permittivity_that_each_adds": [0.03, 0.11, 0.13, 1.4, 0.73, 0.73, 0.11, 0.56, 0.11, 0.07, 0.86, 2.24, 1.16, 2.16, 0.02, 0.01, 0.0, 0.01, 0.02, 0.07, 0.01, 0.11, 0.31, 0.34, 0.57, 0.01, 0.02, 0.1, 0.98, 0.91, 0.06, 0.02, 0.94], "other_optical_frequencies_cm-1": [77, 95, 104, 110, 114, 138, 144, 163, 173, 209, 245, 275, 293, 313, 362, 375, 381, 411, 681, 681, 682, 729, 779, 784], "highest_polar_longitudinal_frequency_cm-1": 736}, "structure": {"cell": {"a": 5.676, "b": 5.649, "c": 9.799, "beta": 125.29}, "sites": [["Sr", "4e", 0.2455, 0.0182, 0.749], ["Pd", "2a", 0, 0, 0], ["Hf", "2d", 0.5, 0, 0.5], ["O", "4e", 0.1927, 0.2285, 0.4714], ["O", "4e", 0.2412, 0.7218, 0.4706], ["O", "4e", 0.3019, 0.0061, 0.2463]], "relaxed_in": "r²SCAN", "starting_structure": "a guess, made by putting other elements into another crystal's structure, and relaxing or resizing it with learned potentials"}, "ground_state": {"method": "r²SCAN", "program": "dft", "energy_above_hull_meV_per_atom": 0, "magnetic_order": "none"}, "notes_on_the_results": {"notes": ["The k-mesh may be coarse for the vibrations. It wasn't refined further, since a small error in their forces would change the static permittivity by under 4%.", "Of the 14.9 that the ions add to the mean permittivity, 2.24 comes from the vibration at 220 cm⁻¹ (kinetic energy 52% Hf, 28% O and 20% Pd), 2.16 from that at 222 cm⁻¹ (48% Hf, 29% O and 21% Pd) and 1.40 from that at 131 cm⁻¹ (58% Sr, 17% Hf, 13% Pd and 12% O). The lowest vibration that adds 0.1 or more is at 92 cm⁻¹ (50% Sr and 43% Hf), and adds 0.11. The polar vibrations' mean frequency, weighted by what each adds and taken over inverse squares, is 200 cm⁻¹.", "The lowest optical vibration's kinetic energy is 60% Sr and 40% O, and the highest one's 100% O.", "The structure's symmetry forbids piezoelectricity."], "on_the_method": {"known_error": "In our tests against measurements, in r²SCAN, electronic permittivities over 5, in transition metals' compounds, were typically 16% too high (12 crystals), and static ones from 20 to 40 were 16% off (20, mostly measured at room temperature)."}}, "run_times": {"this_property": ["r²SCAN DFPT Γ-point phonons, permittivity and Born charges with their ground state (20 atoms, 75 k-points, further k-points of its own for the field's response): 4.7 min on 16 vCPUs (Intel Xeon)."]}}